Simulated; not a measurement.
{"formula": "TaNi6Ga", "space_group": "P-6m2", "property": "Bader charges", "method": {"name": "r²SCAN, with Bader's analysis of the density", "program": "our DFT code", "known_error": "In our tests on over 100 crystals, our DFT code's and VASP's mean charges of an element differed by 0.01 e in the median, and by about 0.3 e at most, in perchlorates, where our DFT code's match a calculation with all the electrons."}, "notes": ["A Bader charge is not an oxidation state: in a salt it's usually smaller, and in an alloy it also counts how the atoms share the space.", "Our own script averages the atoms' charges, and gives any maximum of the density on a bond between two like atoms of a non-metal or metalloid to those atoms.", "Electrons between the atoms, as in an electride, count as an atom's unless the density has a maximum there.", "The values leave out spin–orbit coupling."], "caution": "The crystal's structure or ground state is in some doubt; see the notes after the results.", "values": {"mean_charges_e": {"Ta": 1.3, "Ni": -0.3, "Ga": 0.52}, "mean_basin_volumes_Å3": {"Ta": 12.5, "Ni": 11.4, "Ga": 11.2}}, "structure": {"cell": {"a": 5.08, "c": 4.128}, "sites": [["Ta", "1a", 0, 0, 0], ["Ni", "3j", 0.5023, 0.4977, 0], ["Ni", "3k", 0.8279, 0.1721, 0.5], ["Ga", "1d", "1/3", "2/3", 0.5]], "relaxed_in": "r²SCAN", "starting_structure": "a calculated one from the Alexandria database"}, "ground_state": {"method": "r²SCAN", "program": "our DFT code", "energy_above_hull_meV_per_atom": 79, "magnetic_order": "none"}, "notes_on_the_results": {"notes": ["The remaining notes are on the crystal's structure and ground state.", "The crystal lies 79 meV per atom above another structure of this formula, one from the Materials Project in space group P4/mmm."]}, "run_times": {"this_property": ["Our DFT code, r²SCAN single point with Bader charges (8 atoms, 1,200 k-points): 79 s on 4 vCPUs (Intel Xeon)."]}}